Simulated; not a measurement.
{"formula": "Mg2SnBr6", "space_group": "P-31m", "property": "refractive index and optical absorption", "method": {"name": "r²SCAN+rVV10 by independent particles, moved to HSE06's gap, without excitons, local fields, phonons or spin–orbit coupling", "program": "dft", "known_error": "In our tests on 54 crystals with direct gaps over 1.2 eV, it missed the refractive index measured below the gap by 3% on average, while Abbe numbers were about a quarter too high, and absorption near the edge was often only half the measured."}, "notes": ["Local fields would lower the index and the absorption most for light polarised perpendicular to its layers. In our tests on four layered semiconductors, that index less the one within the layers was 0.2 to 0.6 too high, so a large birefringence may be half the real one, and a small one many times too small or of the wrong sign.", "The onsets share the error of HSE06's gap. In our tests on 31 oxides and halides of Zn, Cd, Ga, In, Ge, Sn or Sb, HSE06's gap was nearly always narrower than the measured one, by 0.55 eV on average.", "The remaining notes are on the crystal's structure and ground state.", "The gap of a halide in r²SCAN+rVV10 is typically 25 to 35% too narrow, by our tests."], "caution": "Some of these results are doubtful; see the notes after them.", "structure": {"cell": {"a": 6.93, "c": 6.344}, "sites": [["Mg", "2c", "1/3", "2/3", 0], ["Sn", "1a", 0, 0, 0], ["Br", "6k", 0.3642, 0, 0.243]], "relaxed_in": "r²SCAN+rVV10", "starting_structure": "a calculated one from the Alexandria database"}, "values": {"refractive_index_at_long_wavelengths": 2.02, "electronic_permittivity": 4.09, "refractive_index_at_589_nm": 2.1, "refractive_index_at_589_nm_by_polarisation": {"across c": 2.13, "along c": 2.05}, "birefringence_at_long_wavelengths": 0.075, "birefringence_at_589_nm": 0.082, "abbe_number": 17, "onset_of_direct_absorption_at_1_per_μm_eV": 3.7, "onset_above_band_gap_eV": 0.09, "onset_of_direct_absorption_at_10_per_μm_eV": 4.3, "direct_absorption_at_589_nm_per_μm": 0, "efficiency_of_an_ideal_solar_cell_0.5_μm_thick_by_direct_absorption_percent": 0.6}, "ground_state": {"method": "r²SCAN+rVV10", "program": "dft", "energy_above_hull_meV_per_atom": 35, "magnetic_order": "none"}, "notes_on_the_results": {"notes": ["Every transition is moved up by 0.48 eV, which makes the least direct gap 3.61 eV, as in HSE06. That is also its band gap.", "The transition across r²SCAN+rVV10's least direct gap, at A, is weak: its Kane energy 2|p|²/m is 0.65 eV, as a mean over polarisations (0.00 across c and 1.9 along c). The first transition at that point whose mean Kane energy is 1 eV or more lies 0.81 eV higher.", "Some polarisation reaches 1 per μm at 3.62 eV, and at 4.13 eV all of them do, a spread of 0.50 eV. By axis, it is first reached at 4.13 eV across c and 3.62 eV along c.", "Up to 11 eV, the mean ε₂, smoothed by 0.1 eV, has peaks of 6.2 at 4.6 eV, 6.4 at 6.0 eV, 3.6 at 7.5 eV and 6.7 at 9.7 eV.", "Spin–orbit coupling, which is left out, narrows the least direct gap by 0.06 eV, and may move the onsets by as much."]}, "run_times": {"this_property": ["HSE06 single point with band energies (9 atoms, 3×3×3 k-mesh, bands at 4 k-points): 21 s on 16 vCPUs (Intel Xeon).", "r²SCAN+rVV10 single point with independent-particle optics (9 atoms, 80 k-points, 85 bands, k·p interpolation between the k-points): 50 s on 4 vCPUs (Intel Xeon).", "r²SCAN+rVV10 single point with independent-particle optics (9 atoms, 80 k-points, 1 k-point for the optics, 21 empty bands): 21 s on 4 vCPUs (Intel Xeon).", "Together these used 10 vCPU-minutes."]}}